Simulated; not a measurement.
{"formula": "Li2MnHf2Se6", "space_group": "C2/m", "property": "orbital make-up of the electronic states", "method": {"name": "r²SCAN, with Löwdin's projections of the states", "program": "our DFT code", "known_error": "In our tests on 61 crystals, our DFT code and VASP agreed within 0.05 eV on a centre and 1 point on a share nine times in ten, but another choice of orbitals often changes a share by 10 to 60% of itself, and typically moves a centre by 0.1 eV, or by 0.3 for an early metal's d and 0.7 for a metal's p."}, "notes": ["Our DFT code projects the states on free atoms' orbitals, made orthogonal by Löwdin's method, and our own script averages over energy, so counts and shares are approximate.", "A shell's centre is the mean energy of the middle 80% of its filled states, over all its element's atoms, and its marks are the means around their 10% and 90% points. Its count includes its share of the bonds, so a formally empty shell has one too.", "Energies are from the valence-band top, and states are counted down to −12 eV, or −17 for Hf 5d and Se 4p. A shell may have gaps between its marks, so its centre is a mean and needn't be a level. Weight in a distant band can pull a mark far out, and the centre too.", "The shares of the highest filled and the lowest empty state are means over any states that are degenerate with them. Those within 0.3 eV can differ, since a flatter band nearby can outweigh that state.", "The rest of the states lies in shells that aren't named, such as most elements' outer s, or in no orbital, as between the atoms. Most metals' empty p shells aren't projected on, so their neighbours' counts and shares take in part of that weight.", "These states are calculated without spin–orbit coupling, which would split Hf 5d and Se 4p.", "The remaining notes are on the crystal's structure and ground state.", "r²SCAN can choose the wrong magnetic order, or give one to a crystal that really has none."], "caution": "The crystal's structure or ground state is in some doubt; see the notes after the results.", "values": {"filled_shells": {"Mn 3d": {"electrons_per_atom": 5.3, "centre_eV": -2.88, "lower_mark_eV": -4.0, "upper_mark_eV": -1.0}, "Hf 5d": {"electrons_per_atom": 2.6, "centre_eV": null, "lower_mark_eV": null, "upper_mark_eV": -1.7}, "Se 4p": {"electrons_per_atom": 4.8, "centre_eV": -2.71, "lower_mark_eV": -4.5, "upper_mark_eV": -1.0}}, "shares_within_0.3_eV_of_the_valence_band_top_percent": {"Se 4p": 67, "Mn 3d": 23, "Hf 5d": 7, "the rest": 3}, "shares_within_0.3_eV_of_the_conduction_band_bottom_percent": {"Hf 5d": 65, "Se 4p": 14, "Mn 3d": 11, "the rest": 11}, "shares_of_the_highest_filled_state_percent": {"Se 4p": 68, "Mn 3d": 23, "Hf 5d": 7, "the rest": 2}, "shares_of_the_lowest_empty_state_percent": {"Hf 5d": 66, "Se 4p": 14, "Mn 3d": 9, "the rest": 11}}, "structure": {"cell": {"a": 6.575, "b": 11.53, "c": 6.821, "beta": 108.74}, "sites": [["Li", "4g", 0, 0.1675, 0], ["Mn", "2c", 0, 0, 0.5], ["Hf", "4h", 0, 0.3339, 0.5], ["Se", "4i", 0.2569, 0, 0.2631], ["Se", "8j", 0.2488, 0.1713, 0.7392]], "relaxed_in": "r²SCAN", "starting_structure": "a calculated one from the Alexandria database"}, "ground_state": {"method": "r²SCAN", "program": "our DFT code", "energy_above_hull_meV_per_atom": 15, "magnetic_order": "antiferromagnetic"}, "notes_on_the_results": {"notes": ["Part of Hf 5d lies far down, among the s bands, which pull its lower mark down to −10.9 eV, and can pull its centre too, which comes out at −3.79 eV, so neither is given as a value.", "The remaining notes are on the crystal's structure and ground state.", "Without a U, the gap in r²SCAN of a compound with moments on an open d shell can be several times too narrow."]}, "run_times": {"this_property": ["Our DFT code, r²SCAN single point with density of states (22 atoms, 48 k-points, 432-point k-mesh for the density of states, spin-polarised): 8.8 min on 16 vCPUs (Intel Xeon)."]}}